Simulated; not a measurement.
{"formula": "MgNi2", "space_group": "P6_3/mmc", "property": "magnetocrystalline anisotropy and orbital moments", "method": {"name": "r²SCAN with spin–orbit coupling, in the projected form, by second variation, summed by tetrahedra, without the spins' canting", "program": "dft", "known_error": "On 20 ferromagnetic metals in our tests, given their measured structures and orders, it had the measured easy direction for 16 and the anisotropy constant within a factor of two for 10, but another order can reverse its sign. r²SCAN has no unique form for spins that can tilt. On 60 random magnets with small cells, in the DFT code but with smearing, older PAW data and coarser k-meshes, the spin–orbit part in its multicollinear form, which we trust less, differed from the projected form's by a median of 21%, and had the other sign for 6."}, "notes": ["The anisotropy is for 0 K, and includes the dipolar energy. We haven't tested the orbital moments against measurements.", "An element's sites are numbered as they come in the structure."], "caution": "The crystal's structure or ground state is in some doubt; see the notes after the results.", "structure": {"cell": {"a": 4.758, "c": 15.648}, "sites": [["Mg", "4e", 0, 0, 0.093], ["Mg", "4f", "1/3", "2/3", 0.1558], ["Ni", "4f", "1/3", "2/3", 0.6254], ["Ni", "6g", 0.5, 0, 0], ["Ni", "6h", 0.8358, 0.6716, 0.25]], "relaxed_in": "r²SCAN", "starting_structure": "a measured one from the Crystallography Open Database"}, "values": {"anisotropy_constant_MJ_per_m3": 0.14, "anisotropy_energy_meV_per_magnetic_atom": 0.017, "easy_axis": "c", "direction_is_clear_of_the_k_point_error": true, "spin_magnetisation_T": 0.14, "orbital_moments_μB": {"spins along c": {"Ni1": 0.02, "Ni2": 0.03, "Ni3": 0.019}, "spins along a": {"Ni1": 0.02, "Ni2": 0.029, "Ni3": 0.015}}}, "ground_state": {"method": "r²SCAN", "program": "dft", "energy_above_hull_meV_per_atom": 0, "magnetic_order": "ferromagnetic", "kind_of_order_is_decided_in_this_method": false}, "notes_on_the_results": {"notes": ["Spin–orbit coupling is added to the collinear state by second variation. In r²SCAN the spin moments within atomic spheres are Ni1 0.25, Ni2 0.36, Ni3 0.20 μB.", "The easy axis is c. Spins at right angles to it, along a, cost 0.0168 meV per magnetic atom more, so K = 0.140 MJ/m³, to within about 0.021 from the k-points and how they are summed.", "In meV per magnetic atom, the energy along a less that along c is made of +0.0167 from spin–orbit coupling in second variation with smearing, +0.0002 from removing the smearing and −0.0002 from the dipolar fields between the atoms (without a sample's shape). Half the change in each element's spin–orbit energy is Mg −0.0001, Ni +0.0163. That splits what two elements cause together equally between them, and would add up to the first part if second order were exact.", "Orbital moments are means over a site's atoms, projected on orthogonalised (Löwdin) atomic orbitals, in second variation, and positive where parallel to the atom's spin.", "The anisotropy field 2|K|/M would be 2.49 T and the hardness 2.97, but no field, magnetic hardness or energy product is given as a value where μ₀M is under 0.2 T.", "The dipolar part is summed over the spin density of the run without spin–orbit coupling. It leaves out each atom's field on itself, taking an atom to be all the points that lie nearest to it.", "In its projected form, r²SCAN sees the spin density only along the direction that is being tested, so a tilt of the spins away from that direction has no exchange field. Symmetry lets the spins cant when they lie along some of these directions. The projected form leaves out the energy of that canting, which can exceed the whole anisotropy, and reverse its sign.", "The finest k-mesh has 1,536 points. The directions' energies are summed on it by tetrahedra, which have no smearing but converge more slowly with the k-mesh. The density, the spin and orbital moments and the elements' shares have a Gaussian smearing of 0.1 eV. The PAW data and the cutoff, of 528 eV, are the defaults of the DFT code.", "The remaining notes are on the crystal's structure and ground state.", "The magnetic order is undecided, since the lowest states are too close to rank with confidence. DFT often gives a metal weak moments that the real one lacks, so this one's may not be real."]}, "run_times": {"this_property": ["r²SCAN single point (24 atoms, 192 k-points, spin-polarised): 86 s on 8 vCPUs (Intel Xeon).", "NumPy and SciPy, dipolar sum over the spin density: 44 s on 8 vCPUs (Intel Xeon).", "r²SCAN single point with force-theorem magnetic anisotropy, continued from the converged state (24 atoms, 192 k-points, 1,536-point k-mesh for the non-self-consistent bands, spin-polarised): 10 min on 8 vCPUs (Intel Xeon).", "Together these used 1.7 vCPU-hours."]}}